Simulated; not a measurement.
{"formula": "SbAs2P", "space_group": "Pm", "property": "lattice thermal conductivity", "of": {"temperature_K": 300}, "method": {"name": "the phonons' Boltzmann equation with three-phonon, four-phonon and isotope scattering but none by electrons, and wave-like tunnelling between branches, on forces from r²SCAN+rVV10", "program": "The DFT code, phono3py 4.13 and FourPhonon 1.3, with our own scripts for the force constants", "known_error": "In our test of r²SCAN+rVV10 near 300 K on 14 crystals of layers or chains, and none of molecules, it was typically a factor of 1.4 from the measured value, and mostly too high. None of those was a metal or a magnet, or held hydrogen."}, "notes": ["Sb and As are ordered here on sites with like surroundings, over which a real sample may mix them at random. The conductivity is the ordered model's. Scattering by disorder is left out, so the disordered alloy's may be several times lower, above all where it mixes unlike masses.", "The conductivity is a mean over directions, for the perfect lattice as it is at 0 K, whether or not that survives to this temperature.", "The force constants were fitted to the forces in 250 randomly displaced supercells, without the long-range forces of Born charges, which need a gap.", "Across weak bonds the value is the least sure: in three layered crystals, other random supercells moved it by 11 to 24%, and the ratio of the best direction to the worst by up to 37%.", "The strongest bonds set the cubic forces' share, which says little of a loosely held atom.", "The carriers' medians are weighted by the heat that each mode carries, and that of the free path needn't be the product of the other two. These medians follow whichever modes still carry the heat, so more scattering can raise them.", "The carriers' speed along a direction is only its part that way, and the figures that name no direction are of the mean.", "Branches are counted from the lowest at each wavevector.", "The phonons' mesh has 3,553 wavevectors, and a listed mode's share of the heat is that of all its equivalent wavevectors together. The modes nearest Γ also stand for the longer waves that the mesh misses, so their shares, and those of the lowest frequencies, depend on the mesh. The four-phonon rates are sampled at random, so the lifetime and share of a mode that is scattered mostly that way can be far off.", "The grains' walls are taken to scatter every phonon. The values by axis within one grain include tunnelling.", "An element's sites are numbered in the order in which the structure lists them.", "The heat capacity and the diffusivity too are the vibrations' alone.", "The supercells' electrons are smeared by 0.2 eV, which weakens any anomaly that comes from the Fermi surface.", "Wavevectors q are in the reciprocal axes of the conventional cell.", "The values leave out spin–orbit coupling."], "structure": {"cell": {"a": 4.388, "b": 3.755, "c": 6.007, "beta": 105.59}, "sites": [["Sb", "1a", 0, 0, 0], ["As", "1a", 0.0346, 0, 0.5583], ["As", "1b", 0.4121, 0.5, 0.5507], ["P", "1b", 0.403, 0.5, 0.1535]], "relaxed_in": "r²SCAN+rVV10", "starting_structure": "a calculated one from the Alexandria database"}, "values": {"conductivity_W_per_m_K": 6.8, "conductivity_by_axis_W_per_m_K": {"a": 2.2, "b": 15, "c": 3.9}, "principal_conductivities_W_per_m_K": [2.0, 3.9, 15], "isotopically_pure_conductivity_W_per_m_K": 6.9, "conductivity_in_100_nm_grains_W_per_m_K": 4.8, "conductivity_by_axis_within_one_100_nm_grain_W_per_m_K": {"a": 1.5, "b": 10, "c": 2.6}, "frequency_below_which_heat_is_carried_in_100_nm_grains_cm-1": {"50%": 67, "90%": 111}, "percent_of_heat_by_the_lowest_three_branches_in_100_nm_grains": 60, "lattice_thermal_diffusivity_mm2_per_s": 4.2, "isochoric_heat_capacity_MJ_per_m3_K": 1.63, "heat_carriers": {"median_free_path_nm": 27, "median_speed_km_per_s": 1.8, "median_lifetime_ps": 14, "percent_of_heat_capacity_that_carries_half_the_heat": 4.7}, "heat_carriers_along_the_best_direction": {"median_speed_km_per_s": 1.7, "median_lifetime_ps": 14, "percent_of_heat_capacity_that_carries_half_the_heat": 4.0}, "heat_carriers_along_the_worst_direction": {"median_speed_km_per_s": 1.0, "median_lifetime_ps": 17, "percent_of_heat_capacity_that_carries_half_the_heat": 0.96}, "frequency_below_which_heat_is_carried_cm-1": {"50%": 61, "90%": 96}, "percent_of_heat_by_frequency_cm-1": {"0 to 20": 7, "20 to 40": 19, "40 to 60": 22, "60 to 80": 28, "80 to 100": 15, "100 to 120": 2, "120 to 140": 1, "140 to 160": 0, "160 to 180": 0, "180 to 200": 1, "over 200": 5}, "percent_of_heat_by_branch": {"1": 19, "2": 21, "3": 25, "4": 16, "5": 11, "6": 2, "7 to 12": 6}, "modes_that_carry_the_most_heat": [{"branch": 3, "at": "q = (0, 1/19, 0)", "equivalent_wavevectors": 2, "frequency_cm-1": 22, "speed_km_per_s": 4.5, "lifetime_ps": 140, "percent_of_heat": 2.0}, {"branch": 3, "at": "q = (0, 1/19, 1/11)", "equivalent_wavevectors": 4, "frequency_cm-1": 29, "speed_km_per_s": 4.0, "lifetime_ps": 64, "percent_of_heat": 1.3}, {"branch": 3, "at": "q = (1/17, 1/19, −1/11)", "equivalent_wavevectors": 4, "frequency_cm-1": 31, "speed_km_per_s": 4.1, "lifetime_ps": 49, "percent_of_heat": 1.0}, {"branch": 3, "at": "q = (1/17, 1/19, 0)", "equivalent_wavevectors": 4, "frequency_cm-1": 27, "speed_km_per_s": 4.2, "lifetime_ps": 42, "percent_of_heat": 0.9}, {"branch": 3, "at": "q = (0, 2/19, 1/11)", "equivalent_wavevectors": 4, "frequency_cm-1": 46, "speed_km_per_s": 4.1, "lifetime_ps": 53, "percent_of_heat": 0.9}, {"branch": 3, "at": "q = (1/17, 2/19, −1/11)", "equivalent_wavevectors": 4, "frequency_cm-1": 48, "speed_km_per_s": 4.1, "lifetime_ps": 44, "percent_of_heat": 0.7}, {"branch": 2, "at": "q = (0, 0, 1/11)", "equivalent_wavevectors": 2, "frequency_cm-1": 13, "speed_km_per_s": 2.3, "lifetime_ps": 170, "percent_of_heat": 0.7}, {"branch": 1, "at": "q = (0, 1/19, 0)", "equivalent_wavevectors": 2, "frequency_cm-1": 11, "speed_km_per_s": 2.4, "lifetime_ps": 170, "percent_of_heat": 0.7}], "heat_capacity_weighted_anharmonic_linewidth_percent_of_frequency": 0.83, "cubic_forces_at_classical_thermal_displacements_percent_of_harmonic": 18, "four_phonon_percent_of_heat_carrying_phonons_scattering": 17, "tunnelling_percent_of_conductivity": 0}, "ground_state": {"method": "r²SCAN+rVV10", "program": "dft", "energy_above_hull_meV_per_atom": 88, "magnetic_order": "none"}, "notes_on_the_results": {"notes": ["The direction of the lowest principal value lies 3° from the normal to b and c.", "In r²SCAN+rVV10 the crystal has no gap, or one of under 0.1 eV. Heat that electrons carry, which is most of a good metal's, is left out, and so is their scattering of phonons. In our test, InAs, InSb and black phosphorus, whose calculated gaps are under 0.1 eV, came within 13% of their measured conductivities. Cu, TiC and θ-TaN came within 15% of the lattice's part in published calculations that have that scattering, but W was 4 times as high. Al was about 2 to 3.5 times as high as published even without it. TiN, HfN, TaC and NbC, which were checked for their high values, were 4 to 9 times as high as published lattice parts.", "The conductivity would be 30% higher without four-phonon scattering, and 9% lower in the relaxation-time approximation.", "Our own correction for the longest sound waves, which phono3py's mesh samples poorly, gives 5% of the conductivity.", "By the fitted force constants, the lowest optical mode at Γ is 56 cm⁻¹, moving the atoms mostly along a, with 51% of its kinetic energy on As (29% on As1 and 22% on As2) and 41% on Sb; and the lowest mode of the waves that double the cell, at q = (1/2, 0, 0), is 30 cm⁻¹, moving the atoms mostly along c, with 48% of its kinetic energy on As (24% on As1 and 24% on As2) and 43% on Sb. Under 40 cm⁻¹ the fit can be off by tens of cm⁻¹, and can hide a weak instability. A mode can be low because its atoms are heavy, so these shares needn't show which atom is held most loosely.", "A separate calculation of its harmonic spectrum, by frozen waves, found no imaginary mode at its own wavevectors."]}, "run_times": {"this_property": ["Drawing of randomly displaced supercells: 2 s on 4 vCPUs (AMD EPYC).", "r²SCAN+rVV10 single point, 254 runs: from 7 s (16 atoms, 36 k-points) to 68 s (32 atoms, 4×4×4 k-mesh) on 16 vCPUs (Intel Xeon), summing to 91 min.", "phono3py and FourPhonon, phonon Boltzmann transport with three-phonon scattering and randomly sampled four-phonon processes, after a fit of force constants to given forces (4 atoms, 3,553 three-phonon q-points): 5.7 min on 16 vCPUs (AMD EPYC).", "Together these used 26 vCPU-hours."]}}